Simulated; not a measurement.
{"formula": "Cu2MnAl", "space_group": "Fm-3m", "property": "relaxed structure and ground state", "method": {"name": "vdW-DF3-opt2", "program": "VASP 6.6.1", "in_general": "The crystal is relaxed with density functional theory in VASP, a plane-wave PAW code, using vdW-DF3-opt2, a nonlocal van der Waals functional, with spin. DFT starts from a learned potential's guess (PET-MAD or PET-OMat) where that lies near the starting structure, and from the starting structure too where the guess goes far. A few collinear magnetic orders are tried wherever a moment survives, and the relaxation keeps the starting symmetry unless such an order lowers it. All this is at 0 K, for perfectly ordered crystals, without zero-point energy, spin–orbit coupling or a Hubbard U. VASP gives the energies, forces and stresses, and our own optimiser moves the atoms and the cell, with the stress corrected for the finite cutoff.", "caveats": ["This functional's exchange is a GGA's, which makes a magnetic insulator's gap far too narrow, or closes it. In our test rev-vdW-DF2 gave NiCl₂ 1.0 eV, where HSE06 gave 4.2."]}, "notes": ["This functional's exchange is a GGA's, which makes a magnetic insulator's gap far too narrow, or closes it. In our test rev-vdW-DF2 gave NiCl₂ 1.0 eV, where HSE06 gave 4.2."], "structure": {"cell": {"a": 5.888}, "sites": [["Cu", "8c", 0.25, 0.25, 0.25], ["Mn", "4a", 0, 0, 0], ["Al", "4b", 0.5, 0.5, 0.5]], "relaxed_in": "vdW-DF3-opt2", "starting_structure": "a measured one from the Crystallography Open Database", "before_relaxation": {"space_group": "Fm-3m", "cell": {"a": 5.95}, "sites": [["Cu", "8c", 0.25, 0.25, 0.25], ["Mn", "4a", 0, 0, 0], ["Al", "4b", 0.5, 0.5, 0.5]]}}, "values": {"volume_Å3_per_atom": 12.75, "density_g_per_cm3": 6.8, "formation_energy_eV_per_atom": -0.11, "band_gap_eV": 0.0, "magnetic_order": "ferromagnetic", "net_spin_moment_μB_per_formula_unit": 3.45, "largest_atomic_spin_moment_μB": 3.29}, "measured": ["Measured at an unlisted temperature: a = 5.950 Å (Wyckoff, The Structure of Crystals, second edition, 1931; COD 5910083). Cells that old were often given in kX units, and so may be 0.2% too short. The relaxed volume is 3.1% smaller."], "notes_on_the_results": {"notes": ["Relaxed Cu₂MnAl: space group Fm-3m, 4 atoms in the primitive cell, 12.75 Å³ per atom, 6.80 g/cm³", "Neighbours: Cu has 4 Mn at 2.55 Å, 4 Al at 2.55 Å and 6 Cu at 2.94 Å. Mn has 8 Cu at 2.55 Å and 6 Al at 2.94 Å. Al has 8 Cu at 2.55 Å and 6 Mn at 2.94 Å.", "Formation energy: −0.110 eV per atom, from fcc Cu (space group Fm-3m), antiferromagnetic fcc Mn (space group Fm-3m, not its usual form) and fcc Al (space group Fm-3m).", "Magnetism: ferromagnetic, with a net moment of 3.45 μB per formula unit (μ₀M = 0.788 T). The moments within atomic spheres, whose radii are about 0.4 of each atom's shortest bond and so grow with it, are Cu 0.05, Mn 3.29, Al −0.05 μB.", "This is the lowest state found from five collinear starts. On the structure relaxed from parallel spins, rougher runs with fewer k-points give the states these energies in meV per Mn, by the share of Mn–Mn pairs that are opposed: parallel, 0; 1/3 at 4.16 Å and 1/3 at 5.88 Å, +61; 2/3 at 4.16 Å and none at 5.88 Å, +138; half at 4.16 Å and all at 5.88 Å, +200. With each relaxed and with the full k-points, the best other state of short period lies 111 meV per Mn higher. An order that turns over less often, as with two layers up and two down, or unevenly, as with one spin in four, lies closer to parallel spins, at +57 meV per Mn with the full k-points, but isn't counted as the best other state. The list leaves out further states, from +222 up.", "Band gap (vdW-DF3-opt2): none, so it is a metal. The density of states at the Fermi level, averaged over about 0.1 eV, is 0.33 per eV per atom. Its spin polarisation is 0%."]}, "run_times": {"this_calculation": ["VASP, vdW-DF3-opt2 single point, 5 runs (spin-polarised): from 21 s (4 atoms, 5×5×5 k-mesh, light settings) to 2.2 min (8 atoms, 567 k-points) on 16 vCPUs, summing to 5.5 min.", "VASP, vdW-DF3-opt2 single point, 3 runs (16 atoms, spin-polarised): from 1.7 min (128 k-points, light settings) to 3.0 min (256 k-points) on 32 vCPUs (AMD EPYC), summing to 6.9 min.", "The learned potential PET-OMat, finite-difference Hessian to precondition DFT's relaxation, 6 runs: from 8 s to 14 s (both of those: 8 atoms) on 4 vCPUs (Intel Xeon), summing to 62 s.", "VASP, vdW-DF3-opt2 relaxation, 4 runs (spin-polarised): from 59 s (4 atoms, 7×7×7 k-mesh, 2 steps) to 9.0 min (8 atoms, 245 k-points, 5 steps) on 16 vCPUs, summing to 18 min.", "VASP, vdW-DF3-opt2 relaxation, 2 runs (16 atoms, spin-polarised, 4 steps): 6.5 min (100 k-points) and 12 min (256 k-points) on 32 vCPUs (AMD EPYC).", "VASP, vdW-DF3-opt2 single point with band energies (4 atoms, 13×13×13 k-mesh, bands at 96 k-points, spin-polarised): 76 s on 16 vCPUs (AMD EPYC).", "Together these used 20 vCPU-hours."]}}